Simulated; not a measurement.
{"formula": "LaVO4", "space_group": "P2_1/c", "property": "relaxed structure and ground state", "method": {"name": "PBE", "program": "dft", "in_general": "The crystal is relaxed with density functional theory in a plane-wave PAW code, using PBE, a GGA functional, with spin. DFT starts from a learned potential's guess (PET-MAD or PET-OMat) where that lies near the starting structure, and from the starting structure too where the guess goes far. A few collinear magnetic orders are tried wherever a moment survives, and the relaxation keeps the starting symmetry unless such an order lowers it. All this is at 0 K, for perfectly ordered crystals, without zero-point energy, spin–orbit coupling, a Hubbard U or long-range dispersion forces."}, "structure": {"cell": {"a": 6.76, "b": 7.342, "c": 8.457, "beta": 125.51}, "sites": [["La", "4e", 0.1799, 0.1545, 0.2793], ["V", "4e", 0.3126, 0.6632, 0.1991], ["O", "4e", 0.1136, 0.6561, 0.6143], ["O", "4e", 0.177, 0.0025, 0.7525], ["O", "4e", 0.346, 0.6019, 0.0212], ["O", "4e", 0.3926, 0.2176, 0.1174]], "relaxed_in": "PBE", "starting_structure": "a measured one from the Crystallography Open Database", "before_relaxation": {"space_group": "P2_1/c", "cell": {"a": 6.725, "b": 7.283, "c": 8.399, "beta": 125.8}, "sites": [["La", "4e", 0.1726, 0.1572, 0.2762], ["V", "4e", 0.3143, 0.6648, 0.1992], ["O", "4e", 0.1102, 0.6564, 0.6143], ["O", "4e", 0.1829, 0.0021, 0.7554], ["O", "4e", 0.3413, 0.605, 0.0171], ["O", "4e", 0.3902, 0.2205, 0.1179]]}}, "values": {"volume_Å3_per_atom": 14.24, "density_g_per_cm3": 4.93, "formation_energy_eV_per_atom": -3.023, "band_gap_eV": 3.48, "least_direct_gap_eV": 3.55, "magnetic_order": "none"}, "measured": ["Measured at an unlisted temperature: a = 6.725 Å, b = 7.283 Å, c = 8.399 Å and β = 125.80° (Journal of Applied Crystallography, 2010; COD 2300278). The relaxed volume is 2.4% larger. In the measured cell, the relaxed fractional coordinates put every atom within 0.05 Å of its measured place."], "notes_on_the_results": {"notes": ["Relaxed LaVO₄: space group P2_1/c, 24 atoms in the primitive cell, 14.24 Å³ per atom, 4.93 g/cm³", "Neighbours: La has 9 O at 2.51 to 2.96 Å [1 more O at 3.44 Å]. V has 4 O (1 at 1.71, 2 at 1.72 and 1 at 1.73 Å) [VO₄ tetrahedron, angles 100 to 116°]. O1 has 1 V at 1.72 Å and 3 La (1 at 2.57, 1 at 2.71 and 1 at 2.96 Å). O2 has 1 V at 1.73 Å and 2 La at 2.53 and 2.54 Å. O3 has 1 V at 1.71 Å and 2 La at 2.51 and 2.64 Å. O4 has 1 V at 1.72 Å and 2 La at 2.52 and 2.54 Å. The shortest La–V distance is 3.33 Å.", "Formation energy: −3.023 eV per atom, from double hcp La (space group P6_3/mmc), bcc V (space group Im-3m) and O₂ molecules.", "Magnetism: no moments survive from a start with parallel spins.", "Band gap (PBE): 3.48 eV, indirect, from the zone-boundary point k = (0.5, 0, 0) to a point near k = (0.5, 0.38, 0). The least direct gap is 3.55 eV, at a point near k = (0.33, 0.11, 0.2). Here k is in the reciprocal axes of the conventional cell."]}, "run_times": {"this_calculation": ["The learned potential PET-OMat, first guess at the structure, which DFT may not use (24 atoms): 13 s on 4 vCPUs (AMD EPYC).", "PBE single point (24 atoms, 36 k-points, spin-polarised): 23 s on 4 vCPUs (AMD EPYC).", "PBE single point (24 atoms, 120 k-points): 20 s on 16 vCPUs (AMD EPYC).", "PBE relaxation (24 atoms, 36 k-points, 6 steps): 6 s on 16 vCPUs (AMD EPYC).", "PBE single point with band energies, 2 runs (24 atoms, 30 k-points): 8 s (bands at 90 k-points) and 14 s (bands at 57 k-points) on 16 vCPUs (AMD EPYC).", "Together these used 15 vCPU-minutes."]}}